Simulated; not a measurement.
{"molecule": "SiMe2F(NHSiMe3)", "what": "How fluorodimethyl(trimethylsilylamino)silane ionises, takes up an electron and breaks into ions, in the gas", "formula": "C5H16FNSi2", "ligands": {"Me": "methyl", "NHSiMe3": "trimethylsilylamido"}, "about": "Each species is calculated as one molecule in vacuum, in its lowest form found. Molecules are chosen to fill series, and some have never been made.", "method": {"program": "PySCF 2.15.1, with density fitting. Our own code converges most of its orbitals, by direct minimisation, moves the atoms, and does some of its sums in a faster order.", "structures": "Relaxed in ωB97X-D3(BJ) and def2-TZVP (def2-SVP on C and H past 12 atoms), with core potentials beyond Kr, and with diffuse s and p functions for an anion. Differences of its forces gave the harmonic vibrations. Hirshfeld's charges and spins rest on spherical, spin-restricted Hartree–Fock atoms in their ground configurations, with fractional fillings.", "search": "A neutral's shapes, conformers and spins were searched with the learned potential OrbMol-v2, and then with DFT. Each ion was relaxed in its likely spins, first in def2-SVP, from the neutral's structure, from forms that the potential proposed and, with up to 8 atoms, from stretched and bent ones. It's the lowest form that any start reached, even if its bonds changed. Other isomers weren't searched for, and may lie lower.", "energies": "Differences of single points on those structures, with all electrons and scalar relativity (X2C), in x2c-TZVPPall with diffuse s, p and d functions (on H, x2c-TZVPall with a diffuse s). Each electronic state is the lowest found in ωB97X-D3(BJ), and the other methods start from it. Open shells are unrestricted, and so is a singlet where that was found to lower it. The main method is ωB97M-V, whose VV10 term is added after convergence, and B2GP-PLYP is a double hybrid. Each species has the spin that is lowest in ωB97M-V, unless all three other functionals put another lower. PBE0, and r²SCAN more so, tend to spread a hole or an extra electron too widely, which makes such ions too stable. An anion counts only if it holds its electron, in ωB97M-V and at its own structure, since the energy of one that doesn't depends on the basis.", "CCSD(T)": "On BHandHLYP's determinant of the same state, in x2c-QZVPPall with diffuse s to f functions (on H, x2c-TZVPPall with diffuse s and p). The empty orbitals are cut to the natural ones with fillings over about 10⁻⁴, and MP2 adds the rest. The valence is correlated, with the outer core of groups 1 to 12 and the filled d shell of groups 13 and 14. It isn't extrapolated to a complete basis.", "shared_terms": "Every method's value includes the same spin–orbit shift, from two-component X2C with Boettger's screening, in a split-valence basis, with 30% exact and 70% non-collinear Slater exchange, whose spin part is scaled where a transition metal's spin would otherwise change. In tests that scaling itself lowered a state by up to 0.14 eV (2% of an ionisation energy), and which states had it isn't recorded. The shift can also miss much of a degenerate level's lowering, which matters most in small radicals of heavy metals. Adiabatic values and thresholds are for 0 K, with the same unscaled zero-point energies. Vertical ones have none. An affinity is positive where the anion lies below the neutral.", "neutrals_whose_search_was_refined_in_PBE0-D3(BJ)_in_dft": ["SiMe2F(NHSiMe3)", "CH3", "SiMe2(NHSiMe3)", "SiMe2F", "NHSiMe3"]}, "checks_against_measurements": ["On 58 measured vertical ionisation energies of main-group molecules (all closed-shell, and mostly halides, hydrides and organics), ωB97M-V is off by a mean of 0.14 eV (1.3%), which passes the limit of 3% that was set beforehand, as do its trends. It had no case like this one, so this counts as unchecked.", "On 34 measured adiabatic ionisation energies of main-group molecules (mostly small hydrides, halides and alkyls, and none of Ga, In, Sn or Zn), ωB97M-V is off by a mean of 0.16 eV (1.6%), which passes the limit of 3% that was set beforehand, as do its trends. It had no case like this one, so this counts as unchecked.", "On 16 measured thresholds of dissociative ionisation (of halomethanes, three hydrides and three carbonyls), ωB97M-V is off by a mean of 0.25 eV (2.1%), which passes the limit of 3% that was set beforehand, as do its trends. It had no case like this one, so this counts as unchecked.", "Vertical affinities and the other thresholds have no check of their own."], "check_of_the_search": "120 of these molecules, of up to 25 atoms, were drawn at random and calculated again from other starts, with twice the search. Of 63 main-group ones, 59 kept their ionisation energies and adiabatic affinity within 0.05 eV (about 0.5% of an ionisation energy), and in 1 a value changed by over 0.2 eV or only one search found the ion. Of 57 with a transition metal, 54 kept their ionisation energies and adiabatic affinity within 0.05 eV (about 0.5% of an ionisation energy), and in none a value changed by over 0.2 eV or only one search found the ion.", "check_in_a_second_code": "Psi4 1.11 repeated ωB97M-V's single points for 56 small molecules drawn at random, from its own first guess and with no search for the electronic state. Of 99 adiabatic ionisation energies and affinities, 88 agree within 0.02 eV (about 0.2% of an ionisation energy, or 1% of an affinity), and 9 differ by over 0.1 eV. In 8 of those Psi4's total energies are the higher, as they would be if it stopped in a higher state. The median difference is 0.3 meV. ", "ionisation": {"vertical_ionisation_energy": {"eV": {"ωB97M-V": 9.35, "PBE0-D3(BJ)": 9.04, "r²SCAN-D4": 8.86, "B2GP-PLYP-D3(BJ)": 9.4, "CCSD(T)": 9.48}, "agreement": "They agree on its sign, and span 0.62 eV (7% of ωB97M-V's).", "of_which_eV": {"spin–orbit": 0.0}}, "adiabatic_ionisation_energy": {"eV": {"ωB97M-V": 8.59, "PBE0-D3(BJ)": 8.36, "r²SCAN-D4": 8.23, "B2GP-PLYP-D3(BJ)": 8.59, "CCSD(T)": 8.7}, "agreement": "They agree on its sign, and span 0.47 eV (5% of ωB97M-V's).", "of_which_eV": {"zero-point": -0.04, "spin–orbit": 0.0}}, "the_ion's_relaxation_from_the_neutral's_structure_in_ωB97M-V_eV": -0.73, "the_orbital_that_is_emptied_in_ωB97M-V": {"percent_on": {"N 2p": 63, "C 2p": 24}, "rms_radius_Å": 1.8, "without_that_electron_it_is_a": "doublet"}}, "attachment": {"notes": ["At the neutral's structure, SiMe2F(NHSiMe3)⁻ isn't bound in these calculations, so no vertical affinity is given.", "No form of SiMe2F(NHSiMe3)⁻ was found that holds its electron and lies less than 1 eV above SiMe2F(NHSiMe3), in ωB97X-D3(BJ) and without zero-point energy."]}, "breaking": {"a_threshold_is": "The least energy that an electron has to bring, for two parts at rest in their lowest forms. An ion can appear later than that, since no barrier or rate of breaking is calculated, and attachment happens only at the molecule's resonances, which aren't calculated either. A negative threshold means that the step gives out energy. To break a bond into neutrals or an ion pair, an electron usually has to excite the molecule first, which can take several eV more than the energy given. Only the breaks that are listed were calculated, and another, such as one within a ligand or the loss of H2 or HX, may need less.", "breaks": [{"parts": [{"species": "SiMeF(NHSiMe3)", "name": "fluoro(methyl)(trimethylsilylamido)silicon", "spins": {"SiMeF(NHSiMe3)": "doublet", "SiMeF(NHSiMe3)⁺": "singlet", "SiMeF(NHSiMe3)⁻": "singlet"}, "in_ωB97M-V_eV": {"adiabatic ionisation energy": 5.86, "adiabatic electron affinity": 1.44}}, {"species": "CH3", "name": "methyl radical", "spins": {"CH3": "doublet", "CH3⁺": "singlet", "CH3⁻": "singlet"}, "in_ωB97M-V_eV": {"adiabatic ionisation energy": 9.74, "adiabatic electron affinity": 0.05}}], "thresholds": [{"bond dissociation energy at 0 K": "SiMe2F(NHSiMe3) → SiMeF(NHSiMe3) + CH3", "eV": {"ωB97M-V": 4.16, "PBE0-D3(BJ)": 3.93, "r²SCAN-D4": 3.74, "B2GP-PLYP-D3(BJ)": 3.98, "CCSD(T)": 4.09}, "agreement": "They agree on its sign, and span 0.42 eV (10% of ωB97M-V's).", "of_which_eV": {"zero-point": -0.22, "spin–orbit": 0.0}}, {"dissociative ionisation": "e⁻ + SiMe2F(NHSiMe3) → SiMeF(NHSiMe3)⁺ + CH3 + 2 e⁻", "eV": {"ωB97M-V": 10.02, "PBE0-D3(BJ)": 9.96, "r²SCAN-D4": 9.82, "B2GP-PLYP-D3(BJ)": 9.93, "CCSD(T)": 10.08}, "agreement": "They agree on its sign, and span 0.26 eV (3% of ωB97M-V's).", "of_which_eV": {"zero-point": -0.18, "spin–orbit": 0.0}, "dissociation_energy_of_SiMe2F(NHSiMe3)⁺_into_these_in_ωB97M-V_eV": 1.43}, {"dissociative ionisation": "e⁻ + SiMe2F(NHSiMe3) → SiMeF(NHSiMe3) + CH3⁺ + 2 e⁻", "eV": {"ωB97M-V": 13.89, "PBE0-D3(BJ)": 13.92, "r²SCAN-D4": 13.89, "B2GP-PLYP-D3(BJ)": 13.75, "CCSD(T)": 13.89}, "agreement": "They agree on its sign, and span 0.17 eV (1% of ωB97M-V's).", "of_which_eV": {"zero-point": -0.18, "spin–orbit": 0.0}, "dissociation_energy_of_SiMe2F(NHSiMe3)⁺_into_these_in_ωB97M-V_eV": 5.3}, {"dissociative attachment": "e⁻ + SiMe2F(NHSiMe3) → SiMeF(NHSiMe3)⁻ + CH3", "eV": {"ωB97M-V": 2.72, "PBE0-D3(BJ)": 2.73, "r²SCAN-D4": 2.61, "B2GP-PLYP-D3(BJ)": 2.73, "CCSD(T)": 2.69}, "agreement": "They agree on its sign, and span 0.12 eV (4% of ωB97M-V's).", "of_which_eV": {"zero-point": -0.29, "spin–orbit": 0.0}}, {"dissociative attachment": "e⁻ + SiMe2F(NHSiMe3) → SiMeF(NHSiMe3) + CH3⁻", "eV": {"ωB97M-V": 4.1, "PBE0-D3(BJ)": 4.0, "r²SCAN-D4": 3.87, "B2GP-PLYP-D3(BJ)": 4.03, "CCSD(T)": 4.03}, "agreement": "They agree on its sign, and span 0.23 eV (6% of ωB97M-V's).", "of_which_eV": {"zero-point": -0.25, "spin–orbit": 0.0}}, {"ion pair": "e⁻ + SiMe2F(NHSiMe3) → SiMeF(NHSiMe3)⁺ + CH3⁻ + e⁻", "eV": {"ωB97M-V": 9.97, "PBE0-D3(BJ)": 10.03, "r²SCAN-D4": 9.95, "B2GP-PLYP-D3(BJ)": 9.97, "CCSD(T)": 10.03}, "agreement": "They agree on its sign, and span 0.08 eV (1% of ωB97M-V's).", "of_which_eV": {"zero-point": -0.21, "spin–orbit": 0.0}}]}, {"parts": [{"species": "SiMe2(NHSiMe3)", "name": "dimethyl(trimethylsilylamido)silicon", "spins": {"SiMe2(NHSiMe3)": "doublet", "SiMe2(NHSiMe3)⁺": "singlet", "SiMe2(NHSiMe3)⁻": "singlet"}, "in_ωB97M-V_eV": {"adiabatic ionisation energy": 5.29, "adiabatic electron affinity": 1.09}}, {"species": "F", "name": "fluorine atom", "spins": {"F": "doublet", "F⁺": "triplet", "F⁻": "singlet"}, "in_ωB97M-V_eV": {"adiabatic ionisation energy": 17.43, "adiabatic electron affinity": 3.34}}], "thresholds": [{"bond dissociation energy at 0 K": "SiMe2F(NHSiMe3) → SiMe2(NHSiMe3) + F", "eV": {"ωB97M-V": 7.01, "PBE0-D3(BJ)": 6.68, "r²SCAN-D4": 6.78, "B2GP-PLYP-D3(BJ)": 6.88, "CCSD(T)": 6.97}, "agreement": "They agree on its sign, and span 0.33 eV (5% of ωB97M-V's).", "of_which_eV": {"zero-point": -0.1, "spin–orbit": 0.0}}, {"dissociative ionisation": "e⁻ + SiMe2F(NHSiMe3) → SiMe2(NHSiMe3)⁺ + F + 2 e⁻", "eV": {"ωB97M-V": 12.29, "PBE0-D3(BJ)": 12.13, "r²SCAN-D4": 12.3, "B2GP-PLYP-D3(BJ)": 12.26, "CCSD(T)": 12.43}, "agreement": "They agree on its sign, and span 0.30 eV (2% of ωB97M-V's).", "of_which_eV": {"zero-point": -0.07, "spin–orbit": 0.0}, "dissociation_energy_of_SiMe2F(NHSiMe3)⁺_into_these_in_ωB97M-V_eV": 3.7}, {"dissociative ionisation": "e⁻ + SiMe2F(NHSiMe3) → SiMe2(NHSiMe3) + F⁺ + 2 e⁻", "eV": {"ωB97M-V": 24.44, "PBE0-D3(BJ)": 24.11, "r²SCAN-D4": 24.3, "B2GP-PLYP-D3(BJ)": 24.25, "CCSD(T)": 24.3}, "agreement": "They agree on its sign, and span 0.33 eV (1% of ωB97M-V's).", "of_which_eV": {"zero-point": -0.1, "spin–orbit": 0.0}, "dissociation_energy_of_SiMe2F(NHSiMe3)⁺_into_these_in_ωB97M-V_eV": 15.85}, {"dissociative attachment": "e⁻ + SiMe2F(NHSiMe3) → SiMe2(NHSiMe3)⁻ + F", "eV": {"ωB97M-V": 5.92, "PBE0-D3(BJ)": 5.81, "r²SCAN-D4": 5.94, "B2GP-PLYP-D3(BJ)": 5.96, "CCSD(T)": 5.88}, "agreement": "They agree on its sign, and span 0.15 eV (3% of ωB97M-V's).", "of_which_eV": {"zero-point": -0.19, "spin–orbit": 0.0}}, {"dissociative attachment": "e⁻ + SiMe2F(NHSiMe3) → SiMe2(NHSiMe3) + F⁻", "eV": {"ωB97M-V": 3.67, "PBE0-D3(BJ)": 3.46, "r²SCAN-D4": 3.49, "B2GP-PLYP-D3(BJ)": 3.53, "CCSD(T)": 3.63}, "agreement": "They agree on its sign, and span 0.21 eV (6% of ωB97M-V's).", "of_which_eV": {"zero-point": -0.1, "spin–orbit": 0.0}}, {"ion pair": "e⁻ + SiMe2F(NHSiMe3) → SiMe2(NHSiMe3)⁺ + F⁻ + e⁻", "eV": {"ωB97M-V": 8.96, "PBE0-D3(BJ)": 8.91, "r²SCAN-D4": 9.01, "B2GP-PLYP-D3(BJ)": 8.91, "CCSD(T)": 9.08}, "agreement": "They agree on its sign, and span 0.17 eV (2% of ωB97M-V's).", "of_which_eV": {"zero-point": -0.07, "spin–orbit": 0.0}}]}, {"parts": [{"species": "SiMe2F", "name": "fluorodimethylsilicon", "spins": {"SiMe2F": "doublet", "SiMe2F⁺": "singlet", "SiMe2F⁻": "singlet"}, "in_ωB97M-V_eV": {"adiabatic ionisation energy": 6.6, "adiabatic electron affinity": 1.23}}, {"species": "NHSiMe3", "name": "trimethylsilylaminyl radical", "spins": {"NHSiMe3": "doublet", "NHSiMe3⁺": "singlet", "NHSiMe3⁻": "singlet"}, "in_ωB97M-V_eV": {"adiabatic ionisation energy, to NHSiMe3⁺ (rearranged)": 5.59, "adiabatic electron affinity": 1.79}, "notes": ["NHSiMe3⁺ has 1 stretched or broken Si–C bond (2.80 Å) and 1 new C–N contact at a bonding distance (1.47 Å).", "In the search's def2-SVP, the lowest form with the neutral's bonds is a triplet 3.4 eV higher, which may not be a minimum."]}], "thresholds": [{"bond dissociation energy at 0 K": "SiMe2F(NHSiMe3) → SiMe2F + NHSiMe3", "eV": {"ωB97M-V": 5.22, "PBE0-D3(BJ)": 4.95, "r²SCAN-D4": 4.83, "B2GP-PLYP-D3(BJ)": 5.15, "CCSD(T)": 5.21}, "agreement": "They agree on its sign, and span 0.39 eV (7% of ωB97M-V's).", "of_which_eV": {"zero-point": -0.17, "spin–orbit": 0.0}}, {"dissociative ionisation": "e⁻ + SiMe2F(NHSiMe3) → SiMe2F⁺ + NHSiMe3 + 2 e⁻", "eV": {"ωB97M-V": 11.82, "PBE0-D3(BJ)": 11.75, "r²SCAN-D4": 11.67, "B2GP-PLYP-D3(BJ)": 11.86, "CCSD(T)": 11.99}, "agreement": "They agree on its sign, and span 0.32 eV (3% of ωB97M-V's).", "of_which_eV": {"zero-point": -0.17, "spin–orbit": 0.0}, "dissociation_energy_of_SiMe2F(NHSiMe3)⁺_into_these_in_ωB97M-V_eV": 3.23}, {"dissociative ionisation": "e⁻ + SiMe2F(NHSiMe3) → SiMe2F + NHSiMe3⁺ (rearranged) + 2 e⁻", "eV": {"ωB97M-V": 10.81, "PBE0-D3(BJ)": 10.57, "r²SCAN-D4": 10.61, "B2GP-PLYP-D3(BJ)": 10.73, "CCSD(T)": 10.89}, "agreement": "They agree on its sign, and span 0.32 eV (3% of ωB97M-V's).", "of_which_eV": {"zero-point": 0.01, "spin–orbit": 0.0}, "dissociation_energy_of_SiMe2F(NHSiMe3)⁺_into_these_in_ωB97M-V_eV": 2.22}, {"dissociative attachment": "e⁻ + SiMe2F(NHSiMe3) → SiMe2F⁻ + NHSiMe3", "eV": {"ωB97M-V": 3.99, "PBE0-D3(BJ)": 3.94, "r²SCAN-D4": 3.88, "B2GP-PLYP-D3(BJ)": 4.09, "CCSD(T)": 4.03}, "agreement": "They agree on its sign, and span 0.21 eV (5% of ωB97M-V's).", "of_which_eV": {"zero-point": -0.23, "spin–orbit": 0.0}}, {"dissociative attachment": "e⁻ + SiMe2F(NHSiMe3) → SiMe2F + NHSiMe3⁻", "eV": {"ωB97M-V": 3.43, "PBE0-D3(BJ)": 3.31, "r²SCAN-D4": 3.18, "B2GP-PLYP-D3(BJ)": 3.36, "CCSD(T)": 3.32}, "agreement": "They agree on its sign, and span 0.25 eV (7% of ωB97M-V's).", "of_which_eV": {"zero-point": -0.2, "spin–orbit": 0.0}}, {"ion pair": "e⁻ + SiMe2F(NHSiMe3) → SiMe2F⁻ + NHSiMe3⁺ (rearranged) + e⁻", "eV": {"ωB97M-V": 9.58, "PBE0-D3(BJ)": 9.57, "r²SCAN-D4": 9.66, "B2GP-PLYP-D3(BJ)": 9.67, "CCSD(T)": 9.71}, "agreement": "They agree on its sign, and span 0.14 eV (1% of ωB97M-V's).", "of_which_eV": {"zero-point": -0.05, "spin–orbit": 0.0}}]}], "notes": ["In ωB97M-V the lowest dissociative ionisation here is e⁻ + SiMe2F(NHSiMe3) → SiMeF(NHSiMe3)⁺ + CH3 + 2 e⁻, at 10.02 eV. It's the lowest in the other methods too.", "In ωB97M-V the lowest dissociative attachment here is e⁻ + SiMe2F(NHSiMe3) → SiMeF(NHSiMe3)⁻ + CH3, at 2.72 eV. It's the lowest in the other methods too."]}, "structures": [{"species": "SiMe2F(NHSiMe3)", "spin": "singlet", "in_ωB97X-D3(BJ)": {"parts": [{"part": "Si", "count": 1, "Hirshfeld_charge_e": 0.47}, {"part": "Me", "count": 2, "distances_Å": {"Si–C": 1.858}, "Hirshfeld_charge_e": -0.07}, {"part": "F", "count": 1, "distances_Å": {"Si–F": 1.62}, "Hirshfeld_charge_e": -0.22}, {"part": "NHSiMe3", "count": 1, "distances_Å": {"Si–N": 1.709}, "Hirshfeld_charge_e": -0.1}], "angles_degrees": {"C–Si–C": [113], "C–Si–F": [106], "C–Si–N": [110, 111], "F–Si–N": [110]}, "zero_point_energy_eV": 5.607, "atoms_Å": "Si 0.000 0.000 0.000; C 1.028 0.026 -1.548; H 0.929 0.993 -2.065; H 2.095 -0.121 -1.315; H 0.716 -0.770 -2.243; C -1.811 0.267 -0.321; H -1.972 1.232 -0.826; H -2.390 0.281 0.615; H -2.217 -0.532 -0.962; F 0.478 1.270 0.885; C 0.443 -3.360 3.047; Si -0.646 -2.098 2.199; C -1.088 -0.723 3.386; C -2.216 -2.922 1.604; N 0.261 -1.456 0.856; H 0.727 -4.172 2.357; H -0.082 -3.818 3.900; H 1.367 -2.897 3.431; H -0.180 -0.232 3.770; H -1.661 -1.113 4.242; H -1.701 0.054 2.901; H -1.989 -3.745 0.907; H -2.786 -3.340 2.450; H -2.870 -2.209 1.079; H 1.154 -1.901 0.695"}}, {"species": "SiMe2F(NHSiMe3)⁺", "spin": "doublet", "⟨S²⟩_in_ωB97M-V": 0.75, "starts_relaxed": {"by the learned potential": 30, "by DFT": 3}, "in_ωB97X-D3(BJ)": {"parts": [{"part": "Si", "count": 1, "Hirshfeld_charge_e": 0.54, "Hirshfeld_spin": 0.04}, {"part": "Me", "count": 2, "distances_Å": {"Si–C": 1.839}, "Hirshfeld_charge_e": 0.03, "Hirshfeld_spin": 0.04}, {"part": "F", "count": 1, "distances_Å": {"Si–F": 1.593}, "Hirshfeld_charge_e": -0.16, "Hirshfeld_spin": 0.0}, {"part": "NHSiMe3", "count": 1, "distances_Å": {"Si–N": 1.818}, "Hirshfeld_charge_e": 0.56, "Hirshfeld_spin": 0.89}], "angles_degrees": {"C–Si–C": [119], "C–Si–F": [111], "C–Si–N": [106], "F–Si–N": [102]}, "zero_point_energy_eV": 5.57, "atoms_Å": "Si 0.000 0.000 0.000; C 1.275 -0.600 -1.182; H 1.877 0.263 -1.512; H 1.954 -1.328 -0.713; H 0.819 -1.055 -2.074; C -1.292 1.156 -0.612; H -0.804 2.096 -0.918; H -2.028 1.394 0.170; H -1.818 0.747 -1.489; F 0.666 0.539 1.343; C 0.898 -2.544 2.605; Si -0.898 -2.203 2.282; C -1.617 -0.839 3.312; C -1.955 -3.715 2.165; N -0.876 -1.483 0.581; H 1.320 -3.260 1.883; H 0.973 -3.000 3.607; H 1.500 -1.624 2.604; H -0.985 0.060 3.308; H -1.679 -1.207 4.350; H -2.636 -0.573 2.993; H -1.543 -4.456 1.463; H -2.006 -4.198 3.155; H -2.988 -3.476 1.867; H -1.408 -1.986 -0.133"}}], "run_times": ["ωB97X-D3(BJ) relaxations of a neutral species, with its vibrations, and its single points in four functionals and with spin–orbit coupling, and its ions at that structure, its Hartree–Fock orbitals and its dipole in small fields, in PySCF, 3 runs (21 to 25 atoms): 1,438 to 1,866 s each on 8 vCPUs (AMD EPYC, Intel Xeon).", "CCSD(T) in a quadruple-zeta basis, in PySCF, 15 runs (21 to 25 atoms): 724 to 14,908 s each on 32 vCPUs (AMD EPYC, Intel Xeon).", "search over the ions' shapes, conformers and spins, with the learned potential OrbMol-v2, 6 runs (4 to 25 atoms): 24 to 170 s each on 4 vCPUs (AMD EPYC).", "ωB97X-D3(BJ) relaxations of a cation, with its vibrations, and its single points in four functionals and with spin–orbit coupling, in PySCF, 3 runs (21 to 25 atoms): 621 to 2,426 s each on 8 vCPUs (AMD EPYC).", "ωB97X-D3(BJ) relaxations of an anion, in PySCF (25 atoms): 313 s on 8 vCPUs (AMD EPYC).", "search over shapes, conformers and spins, with the learned potential OrbMol-v2 (21 atoms): 61 s on 4 vCPUs (AMD EPYC).", "ωB97X-D3(BJ) relaxations of an anion, with its vibrations, and its single points in four functionals and with spin–orbit coupling, in PySCF, 2 runs (21 to 24 atoms): 1,065 to 1,340 s each on 8 vCPUs (AMD EPYC).", "ωB97X-D3(BJ) relaxations of a neutral species, with its vibrations, and its single points in four functionals and with spin–orbit coupling, and its ions at that structure, its Hartree–Fock orbitals and its dipole in small fields, in PySCF, 4 runs (1 to 15 atoms): 14 to 1,068 s each on 4 vCPUs (AMD EPYC).", "CCSD(T) in a quadruple-zeta basis, in PySCF, 6 runs (1 to 4 atoms): 7 to 14 s each on 4 vCPUs (AMD EPYC).", "ωB97X-D3(BJ) relaxations of a cation, with its vibrations, and its single points in four functionals and with spin–orbit coupling, in PySCF, 4 runs (1 to 15 atoms): 10 to 525 s each on 4 vCPUs (AMD EPYC).", "ωB97X-D3(BJ) relaxations of an anion, with its vibrations, and its single points in four functionals and with spin–orbit coupling, in PySCF, 4 runs (1 to 15 atoms): 13 to 546 s each on 4 vCPUs (AMD EPYC).", "CCSD(T) in a quadruple-zeta basis, in PySCF, 9 runs (10 to 15 atoms): 49 to 860 s each on 8 vCPUs (AMD EPYC, Intel Xeon)."]}